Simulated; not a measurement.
{"formula": "BaLa2ZnS5", "space_group": "I4/mcm", "property": "point defect", "of": {"defect": "interstitial H"}, "method": {"name": "HSE06 supercell at one k-point, with the atoms held where r²SCAN left them after a search in PBEsol, and corrected for its size", "program": "VASP 6.6.1, with our DFT code for the band gap and the permittivities, and pydefect 0.10.1 for the correction", "known_error": "Hydrogen's levels were 0.09 eV from measured ones on average in eight semiconductors."}, "notes": ["Charges from +1 to −1 were calculated, in a supercell of 72 atoms whose images lie 11.3 Å apart. There, at one mean-value k-point, away from Γ, VASP relaxed twelve defect structures with PBEsol, and then, with r²SCAN, the best at each charge that the defect held. A relaxation stops, often at its first step in the second functional, once it is predicted to gain under 4 meV more in the first or 8 meV in the second, and that gain is counted. One that runs out of steps may have up to 50 meV left. The size correction (after Kumagai and Oba) uses a static permittivity of 20 to 22 by axis.", "Only its likeliest places were calculated, so a lower one may have been missed. Only the nearest neighbours are listed, so longer bonds may be left out.", "The remaining notes are on the crystal's structure and ground state.", "The gap in r²SCAN is typically 20 to 30% too narrow, by our tests."], "caution": "Some of these results are doubtful; see the notes after them.", "structure": {"cell": {"a": 8.009, "c": 13.671}, "sites": [["Ba", "4a", 0, 0, 0.25], ["La", "8h", 0.1632, 0.6632, 0], ["Zn", "4b", 0, 0.5, 0.25], ["S", "4c", 0, 0, 0], ["S", "16l", 0.1495, 0.6495, 0.3633]], "relaxed_in": "r²SCAN", "starting_structure": "a measured one from the Crystallography Open Database"}, "values": {"host_band_gap_eV": 2.33, "stable_charges": [1, -1], "transition_levels": [{"charges": "+1/-1", "above_valence_band_eV": 1.98, "below_conduction_band_eV": 0.36}]}, "ground_state": {"method": "r²SCAN", "program": "our DFT code", "energy_above_hull_meV_per_atom": 0, "magnetic_order": "none"}, "notes_on_the_results": {"notes": ["VASP then ran HSE06 on two of the defect's structures and on the perfect cell, with the atoms held. Those are the states that were stable in r²SCAN or might become so, and the hybrid hasn't tested any other charge. The valence-band top is the perfect cell's highest level, moved by r²SCAN's step from its k-point to the true top, and the gap of 2.3 eV is HSE06's by our DFT code.", "As the Fermi level rises through the gap, the defect's charge goes from +1 to −1. (+1/−1) lies 1.98 eV above the valence-band top and 0.36 eV below the conduction-band bottom. It takes more than one electron at once (negative U), and there the charge 0 lies 0.34 eV higher by a hydrogen-like estimate.", "Counting from the valence-band top, the study from r²SCAN's energies, in the same gap, has (+1/−1) at 1.92 eV.", "At a charge of +1, it has 1 S at 1.35 Å. At a charge of −1, it has 1 Zn at 1.76 Å and 1 La at 2.16 Å.", "Much of the conduction-band bottom lies on La, whose 4f levels r²SCAN misplaces, so the defect's levels are less sure than usual."]}, "run_times": {"this_property": ["Our DFT code, r²SCAN single point (18 atoms, 3×3×3 k-mesh): 11 s on 4 vCPUs (AMD EPYC).", "Our DFT code, HSE06 single point with band energies (18 atoms, 3×3×3 k-mesh, bands at 1 k-point): 1.8 min on 16 vCPUs (AMD EPYC).", "Our DFT code, r²SCAN single point with band energies (18 atoms, 75 k-points, bands at 4 k-points): 19 s on 4 vCPUs (AMD EPYC).", "Our DFT code, r²SCAN DFPT Γ-point phonons, permittivity and Born charges with their ground state (18 atoms, 32 k-points, further k-points of its own for the field's response): 43 s on 16 vCPUs (AMD EPYC).", "pydefect, finite-size charge corrections, 15 runs: 2 to 4 s each on 4 vCPUs, summing to 46 s.", "Its runs, timed or not, include those on the perfect crystal, and the semilocal search for the defect's structures."]}}